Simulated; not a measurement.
{"formula": "C14H14ClN3O", "space_group": "P-1", "property": "electric field gradients and quadrupole couplings", "method": {"name": "r²SCAN+rVV10", "program": "dft", "known_error": "In our tests on 74 crystals, 83 quadrupole couplings of various elements lay typically 10% from the measured ones, and within 25% four times in five, though small ones can be far off."}, "notes": ["The gradients are for atoms at rest. Vzz is the tensor's principal value of largest size. A coupling is the size of eQVzz/h, for the isotope's tabulated quadrupole moment Q (Stone, IAEA, INDC(NDS)-0833, 2021). A site's number counts its element's sites in the structure's order.", "Our tests had no ²H, and no ¹⁴N in a molecule. Where water or a CH₃, NH₃ or NH₄ group turns, a measured coupling is an average, and can be far smaller.", "The remaining notes are on the crystal's structure and ground state.", "In a crystal of molecules, the gap in r²SCAN+rVV10 was typically 35 to 45% narrower than by G₀W₀ in our tests."], "values": {"sites": {"C1": {"Vzz_1e21_V_per_m2": 2.38, "asymmetry": 0.16}, "C2": {"Vzz_1e21_V_per_m2": 3.11, "asymmetry": 0.06}, "C3": {"Vzz_1e21_V_per_m2": 2.78, "asymmetry": 0.15}, "C4": {"Vzz_1e21_V_per_m2": 2.6, "asymmetry": 0.07}, "C5": {"Vzz_1e21_V_per_m2": 2.48, "asymmetry": 0.08}, "C6": {"Vzz_1e21_V_per_m2": 2.0, "asymmetry": 0.36}, "C7": {"Vzz_1e21_V_per_m2": 2.22, "asymmetry": 0.33}, "C8": {"Vzz_1e21_V_per_m2": -2.71, "asymmetry": 0.27}, "C9": {"Vzz_1e21_V_per_m2": 2.08, "asymmetry": 0.31}, "C10": {"Vzz_1e21_V_per_m2": -2.68, "asymmetry": 0.36}, "C11": {"Vzz_1e21_V_per_m2": 1.7, "asymmetry": 0.78}, "C12": {"Vzz_1e21_V_per_m2": 1.17, "asymmetry": 0.56}, "C13": {"Vzz_1e21_V_per_m2": -3.49, "asymmetry": 0.22}, "C14": {"Vzz_1e21_V_per_m2": 3.39, "asymmetry": 0.28}, "H1": {"Vzz_1e21_V_per_m2": 2.79, "asymmetry": 0.06, "isotope": "2H", "quadrupole_coupling_size_MHz": 0.193, "highest_NQR_line_MHz": 0.147}, "H2": {"Vzz_1e21_V_per_m2": 2.91, "asymmetry": 0.07, "isotope": "2H", "quadrupole_coupling_size_MHz": 0.201, "highest_NQR_line_MHz": 0.154}, "H3": {"Vzz_1e21_V_per_m2": 2.89, "asymmetry": 0.07, "isotope": "2H", "quadrupole_coupling_size_MHz": 0.2, "highest_NQR_line_MHz": 0.154}, "H4": {"Vzz_1e21_V_per_m2": 2.86, "asymmetry": 0.08, "isotope": "2H", "quadrupole_coupling_size_MHz": 0.198, "highest_NQR_line_MHz": 0.152}, "H5": {"Vzz_1e21_V_per_m2": 2.84, "asymmetry": 0.07, "isotope": "2H", "quadrupole_coupling_size_MHz": 0.196, "highest_NQR_line_MHz": 0.151}, "H6": {"Vzz_1e21_V_per_m2": 2.92, "asymmetry": 0.07, "isotope": "2H", "quadrupole_coupling_size_MHz": 0.202, "highest_NQR_line_MHz": 0.155}, "H7": {"Vzz_1e21_V_per_m2": 2.89, "asymmetry": 0.06, "isotope": "2H", "quadrupole_coupling_size_MHz": 0.2, "highest_NQR_line_MHz": 0.153}, "H8": {"Vzz_1e21_V_per_m2": 2.67, "asymmetry": 0.21, "isotope": "2H", "quadrupole_coupling_size_MHz": 0.185, "highest_NQR_line_MHz": 0.148}, "H9": {"Vzz_1e21_V_per_m2": 2.84, "asymmetry": 0.09, "isotope": "2H", "quadrupole_coupling_size_MHz": 0.196, "highest_NQR_line_MHz": 0.151}, "H10": {"Vzz_1e21_V_per_m2": 2.7, "asymmetry": 0.2, "isotope": "2H", "quadrupole_coupling_size_MHz": 0.187, "highest_NQR_line_MHz": 0.149}, "H11": {"Vzz_1e21_V_per_m2": 3.15, "asymmetry": 0.22, "isotope": "2H", "quadrupole_coupling_size_MHz": 0.218, "highest_NQR_line_MHz": 0.175}, "H12": {"Vzz_1e21_V_per_m2": 3.05, "asymmetry": 0.14, "isotope": "2H", "quadrupole_coupling_size_MHz": 0.211, "highest_NQR_line_MHz": 0.166}, "H13": {"Vzz_1e21_V_per_m2": 2.7, "asymmetry": 0.06, "isotope": "2H", "quadrupole_coupling_size_MHz": 0.187, "highest_NQR_line_MHz": 0.143}, "H14": {"Vzz_1e21_V_per_m2": 2.6, "asymmetry": 0.09, "isotope": "2H", "quadrupole_coupling_size_MHz": 0.18, "highest_NQR_line_MHz": 0.139}, "O": {"Vzz_1e21_V_per_m2": 14.5, "asymmetry": 0.68, "isotope": "17O", "quadrupole_coupling_size_MHz": 8.98, "highest_NQR_line_MHz": 2.5}, "N1": {"Vzz_1e21_V_per_m2": -6.87, "asymmetry": 0.5, "isotope": "14N", "quadrupole_coupling_size_MHz": 3.39, "highest_NQR_line_MHz": 2.97}, "N2": {"Vzz_1e21_V_per_m2": -6.76, "asymmetry": 0.51, "isotope": "14N", "quadrupole_coupling_size_MHz": 3.34, "highest_NQR_line_MHz": 2.93}, "N3": {"Vzz_1e21_V_per_m2": -9.37, "asymmetry": 0.32, "isotope": "14N", "quadrupole_coupling_size_MHz": 4.63, "highest_NQR_line_MHz": 3.85}, "Cl": {"Vzz_1e21_V_per_m2": -4.09, "asymmetry": 0.68, "Vzz_axis": "at 84° to the line to its nearest atom, an H", "isotope": "35Cl", "quadrupole_coupling_size_MHz": 8.07, "highest_NQR_line_MHz": 4.34}}}, "structure": {"cell": {"a": 7.628, "b": 8.016, "c": 10.443, "alpha": 84.29, "beta": 81.21, "gamma": 85.9}, "sites": [["C", "2i", 0.0152, 0.235, 0.0401], ["C", "2i", 0.0729, 0.1179, 0.1345], ["C", "2i", 0.1386, 0.3279, 0.9558], ["C", "2i", 0.1217, 0.6722, 0.2997], ["C", "2i", 0.1464, 0.4979, 0.2982], ["C", "2i", 0.1644, 0.7543, 0.4014], ["C", "2i", 0.213, 0.398, 0.399], ["C", "2i", 0.2316, 0.6549, 0.5007], ["C", "2i", 0.2527, 0.0957, 0.1448], ["C", "2i", 0.2541, 0.48, 0.5001], ["C", "2i", 0.3193, 0.3053, 0.9626], ["C", "2i", 0.3347, 0.5517, 0.6822], ["C", "2i", 0.375, 0.1886, 0.059], ["C", "2i", 0.4576, 0.3922, 0.8647], ["H", "2i", -0.0228, 0.0433, 0.1991], ["H", "2i", 0.0942, 0.4199, 0.8826], ["H", "2i", 0.1246, 0.7487, 0.9697], ["H", "2i", 0.0688, 0.746, 0.2201], ["H", "2i", 0.1142, 0.4373, 0.2171], ["H", "2i", 0.1449, 0.8892, 0.4036], ["H", "2i", 0.2319, 0.2628, 0.3982], ["H", "2i", 0.3004, 0.8139, 0.6392], ["H", "2i", 0.3014, 0.0049, 0.217], ["H", "2i", 0.3373, 0.2948, 0.6464], ["H", "2i", 0.3952, 0.6544, 0.8374], ["H", "2i", 0.4229, 0.9185, 0.8657], ["H", "2i", 0.4323, 0.5747, 0.089], ["H", "2i", 0.517, 0.3053, 0.7934], ["O", "2i", 0.4468, 0.8307, 0.9358], ["N", "2i", 0.2832, 0.6947, 0.6151], ["N", "2i", 0.3192, 0.4203, 0.6145], ["N", "2i", 0.3913, 0.5448, 0.7965], ["Cl", "2i", 0.3654, 0.0395, 0.693]], "relaxed_in": "r²SCAN+rVV10", "starting_structure": "a measured one from the Crystallography Open Database"}, "ground_state": {"method": "r²SCAN+rVV10", "program": "dft", "energy_above_hull_meV_per_atom": 167, "magnetic_order": "none"}, "notes_on_the_results": {"notes": ["By Löwdin's projections, Cl's p orbital along the axis of Vzz holds 1.96 electrons, and the two across it 1.86 each on average. These counts move charge from anions to cations, so they compare only between sites with like neighbours, and to about 0.03 electron. In our tests an imbalance of under 0.2 electron followed the gradient poorly.", "The remaining notes are on the crystal's structure and ground state.", "Its volume ends 6% smaller than in the measured structure from which it began. The calculation leaves out thermal and zero-point expansion."]}, "run_times": {"this_property": ["r²SCAN+rVV10 single point with electric field gradients (66 atoms, 72 k-points): 28 s on 16 vCPUs (AMD EPYC).", "r²SCAN+rVV10 single point (66 atoms, 72 k-points): 46 s on 16 vCPUs (AMD EPYC).", "Together these used 20 vCPU-minutes."]}}